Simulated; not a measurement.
{"property": "migration barrier, by several methods", "host": "CdTe", "host_structure": "zinc-blende", "defect": "interstitial Pt", "charge": 0, "unpaired_electrons": 0, "definition": "The highest point of the lowest path that was found on which the guest can travel without end in at least one direction, counted from the defect's lowest form (a form is a relaxed local minimum), at a fixed charge and spin. As for diffusion in equilibrium, the path needn't pass through that form, though a guest that starts there has to get out of it first. The guest may take a host atom's site while that atom stays beside it (within 3.3 Å for the lowest form, unless the path has a lower one, and about 4.7 Å on the way, or 0.3 Å more in the larger cell). It leaves out the energy to form the defect, and any trapping at others. That path is r²SCAN's, for travel in all three dimensions. A rough first look in r²SCAN tried the charges +2, +1 and 0. This one was taken as the lowest of those over part of the gap. It needn't be the stable one at a given Fermi level.", "in_every_method": "The structures are r²SCAN's, in fixed supercells on the host's r²SCAN lattice, and the other methods' values are at those. A method shares the doubts of those that it builds on. There is no zero-point, thermal or spin–orbit term, and the two functionals have no added dispersion term. The values are for supercells with no spin polarisation, and a state with opposite moments on two parts of the defect can be lower.", "check_against_measurements": "Only the two functionals were set against measurements of anything like this defect. The search can miss a lower form or path, which no later method would mend, and a measured barrier can include trapping or be along a harder direction.", "methods": [{"method": "r²SCAN", "program": "dft", "how": "Plane-wave PAW DFT, on the host's r²SCAN lattice, with the supercell fixed and all atoms free. Forms were relaxed from many starts and joined by climbing-image elastic bands, in r²SCAN at 420 eV, in 64 sites with 2×2×2 k-points. The search then went on from its low forms and hops in 128 sites with one mean-value k-point. In all it took 111 relaxations and 53 bands in r²SCAN. r²SCAN's barrier is from single points on the deciding structures, at 520 eV with 2×2×2 k-points. Those runs were made earlier, and aren't among the times below.", "known_error": "It missed 10 loosely measured barriers of interstitials, most in nitrides, by 0.43 eV on average (at worst 1.15 too low).", "barrier_eV": 0.51}, {"method": "HSE06", "program": "dft", "how": "r²SCAN's value, plus the change from r²SCAN to HSE06 in self-consistent single points, in 64 sites at 520 eV with 2×2×2 k-points.", "known_error": "With its own structures it did about as well as r²SCAN on those.", "barrier_eV": 0.51}, {"method": "RPA+ on r²SCAN's orbitals", "program": "dft", "how": "r²SCAN's value, plus the change from r²SCAN to exact exchange with random-phase correlation and a local short-range correction, evaluated once on r²SCAN's orbitals. That is for the whole cell of 64 sites at 500 eV, without the cores' correlation, at the one k-point (½, ½, 0).", "known_error": "It wasn't checked on this sort of defect, and was no nearer than r²SCAN to other guests' measured barriers. Another k-point moved its change by up to 0.24 eV in a test with a small gap, and by 0.03 or less in four others.", "barrier_eV": 0.53, "each_run_with_its_scf": ["81.6 minutes on 32 vCPUs, with 42 GiB", "67.9 minutes on 32 vCPUs, with 42 GiB"]}, {"method": "RPA+ on HSE06's orbitals", "program": "dft", "how": "HSE06's value, plus the change from HSE06 to exact exchange with random-phase correlation and a local short-range correction, evaluated once on HSE06's orbitals. That is for the whole cell of 64 sites at 500 eV, without the cores' correlation, at the one k-point (½, ½, 0).", "known_error": "It wasn't checked on this sort of defect, and was no nearer than r²SCAN to other guests' measured barriers. Other k-points moved its change by up to 0.05 eV in five hops in Si and Ge.", "barrier_eV": 0.54, "each_run_with_its_scf": ["227.9 minutes on 60 vCPUs, with 52 GiB", "49.4 minutes on 60 vCPUs, with 52 GiB"]}, {"method": "CCSD(T) embedded in RPA+", "program": "dft", "how": "The value in RPA+ on HSE06's orbitals, plus the change when coupled cluster with singles, doubles and perturbative triples replaces it for a region around the defect, in the same cell and at the same k-point. It keeps about 8 to 11 virtual natural orbitals for each occupied one, with an MP2 correction for more. The rest of the crystal stays in RPA+.", "known_error": "It wasn't checked on this sort of defect, and was no nearer than r²SCAN to other guests' measured barriers. A larger region or more virtual orbitals moved it by up to 0.03 eV in five simple closed-shell hops.", "why_null": "It wasn't run, since a region of whole shells, with all the nearest neighbours of the atoms that change, would have over about 48 occupied orbitals, the limit that was set for these machines' memory.", "barrier_eV": null}], "structures": {"about": "r²SCAN's places in the smaller cell, in Å, of the atoms near the change, at the minimum and then at the saddle, where like atoms are paired by nearness. The saddle needn't lie beside the minimum, so the arrows needn't show a single hop, and an atom's periodic image may be nearer to the guest than the place that is shown.", "unit_cell_ang": [[6.557, 0.0, 0.0], [0.0, 6.557, 0.0], [0.0, 0.0, 6.557]], "supercell_ang": [[0.0, 0.0, 13.115], [13.115, 0.0, 0.0], [0.0, 13.115, 0.0]], "atoms": ["Pt 0.00 0.00 0.00 → -1.09 -0.57 -0.52", "Cd -2.48 0.58 0.59 → -2.63 0.94 0.95", "Te -0.52 -1.14 2.29 → -0.66 -1.03 2.14", "Te -0.53 2.29 -1.14 → -0.66 2.12 -1.03", "Te -3.92 -1.14 -1.14 → -3.81 -1.03 -1.02", "Cd 1.06 -2.64 0.40 → 0.92 -2.60 0.34", "Cd 1.06 0.41 -2.64 → 0.93 0.34 -2.60", "Cd -2.20 -2.73 -2.74 → -2.02 -2.61 -2.60"]}, "run_times": ["r²SCAN single point, in the DFT code, 2 runs (65 atoms): 56 to 64 s each on 16 vCPUs (AMD EPYC).", "HSE06 single point, in the DFT code, 2 runs (65 atoms): 270 to 343 s each on 16 vCPUs (AMD EPYC).", "RPA+ single point on r²SCAN's orbitals, in the DFT code, 2 runs (65 atoms): 4,073 to 4,898 s each on 32 vCPUs (AMD EPYC).", "RPA+ single point on HSE06's orbitals, in the DFT code, 2 runs (65 atoms): 2,963 to 13,675 s each on 60 vCPUs (AMD EPYC, Intel Xeon)."]}